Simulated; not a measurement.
{"formula": "MgGa2Se2S2", "space_group": "R-3m", "property": "point defect", "of": {"defect": "S on Se's site"}, "method": {"name": "DD-RSH-CAM supercell at one k-point, with the atoms held where r²SCAN+rVV10 left them after a search in PBEsol, and corrected for its size", "program": "VASP 6.6.1, with our DFT code for the band gap and the permittivities, and pydefect 0.10.1 for the correction"}, "notes": ["Charges from +2 to −2 were calculated, in a supercell of 49 atoms whose images lie 10.1 Å apart. There, at one mean-value k-point, away from Γ, VASP relaxed 15 defect structures with PBEsol, and then, with r²SCAN+rVV10, the best at each charge that the defect held. A relaxation stops, often at its first step in the second functional, once it is predicted to gain under 4 meV more in the first or 8 meV in the second, and that gain is counted. One that runs out of steps may have up to 50 meV left. The size correction (after Kumagai and Oba) uses a static permittivity of 6.6 to 10.4 by axis.", "An electron that might trap itself beside it wasn't sought. Only the nearest neighbours are listed, so longer bonds may be left out.", "The remaining notes are on the crystal's structure and ground state.", "The gap in r²SCAN+rVV10 is typically 20 to 30% too narrow, by our tests."], "caution": "Some of these results are doubtful; see the notes after them.", "structure": {"cell": {"a": 3.806, "c": 37.604}, "sites": [["Mg", "3a", 0, 0, 0], ["Ga", "6c", 0, 0, 0.2401], ["Se", "6c", 0, 0, 0.1227], ["S", "6c", 0, 0, 0.2982]], "relaxed_in": "r²SCAN+rVV10", "starting_structure": "a calculated one, made by putting other elements into a structure from the Materials Project or the Crystallography Open Database and relaxing it with the learned potential PET-OMat"}, "values": {"host_band_gap_eV": 2.99, "stable_charges": null, "transition_levels": [{"charges": "+2/0", "above_valence_band_eV": null, "below_conduction_band_eV": null}]}, "ground_state": {"method": "r²SCAN+rVV10", "program": "our DFT code", "energy_above_hull_meV_per_atom": 0, "magnetic_order": "none"}, "notes_on_the_results": {"notes": ["VASP then ran DD-RSH-CAM on two of the defect's structures and on the perfect cell, with the atoms held. Those are the states that were stable in r²SCAN or might become so, and the hybrid hasn't tested any other charge. The valence-band top is the perfect cell's highest level, moved by r²SCAN's step from its k-point to the true top, and the gap of 3.0 eV is DD-RSH-CAM's by our DFT code. DD-RSH-CAM's share of exact exchange falls from 100% at short range to 17% at long range, which is the inverse of the crystal's electronic permittivity, and is half way between at 0.4 Å.", "The study in r²SCAN has these doubts. At a charge of +2, but for the move of the valence-band top to HSE06's, holes are bound hardly more deeply than in the perfect crystal, if at all, and may lie on the host. So that charge isn't counted. Whether a charge more positive than 0 is stable isn't known, since that turns on an energy that this method can't give. The hybrid ran only on its structures, so a level beside a charge of +2 isn't settled here either.", "As the Fermi level rises through the gap, the defect's charge seems to go from +2 to 0. (+2/0) isn't settled, and came out 0.62 eV above the valence-band top and 2.36 eV below the conduction-band bottom. It takes more than one electron at once, and there the charge +1 lies at most 0.62 eV higher (which is what a free hole adds to the charge of 0), so the size of any negative U isn't known. No negative state was found to be stable in the gap.", "Counting from the valence-band top, the study from r²SCAN+rVV10's energies, in HSE06's gap of 2.4 eV, has (+2/0) at 0.12 eV. That puts (+2/0) 2.26 eV below HSE06's conduction-band bottom. Not all of that study's levels are settled.", "At a charge of 0, it has 3 Ga at 2.36 Å, where Se had 3 Ga at 2.46 Å. At a charge of +2, it has 3 Ga at 2.30 to 2.41 Å, where Se had 3 Ga at 2.46 Å, and 2 S atoms have moved 0.9 Å off their sites, and two S have formed a bond of 2.12 Å."], "on_the_method": {"known_error": "This sort of defect wasn't checked systematically, but donors' levels deeper than 0.1 eV were 0.4 eV from measured ones on average, and anion vacancies' 0.2 eV."}}, "run_times": {"this_property": ["Our DFT code, r²SCAN DFPT permittivity and Born charges with their ground state (7 atoms, 98 k-points, further k-points of its own for the field's response): 13 s on 16 vCPUs (AMD EPYC).", "Our DFT code, RPA@r²SCAN dielectric matrix at one q-point with its ground state (7 atoms, 4 k-points, 656 empty bands, 150 eV screening cutoff): 6 s on 16 vCPUs (AMD EPYC).", "Our DFT code, DD-RSH-CAM single point (7 atoms, 100 k-points): 8.4 min on 16 vCPUs (AMD EPYC).", "Our DFT code, DD-RSH-CAM's screened stand-in single point with band energies (7 atoms, 100 k-points, bands at 2 k-points): 9.8 min on 16 vCPUs (AMD EPYC).", "Our DFT code, r²SCAN single point, 2 runs (7 atoms): 6 s (100 k-points) and 8 s (256 k-points) on 4 vCPUs (AMD EPYC).", "Our DFT code, r²SCAN single point with band energies, 2 runs (7 atoms, 100 k-points): 6 s (bands at 3 k-points) and 10 s (bands at 59 k-points) on 4 vCPUs (AMD EPYC).", "Our DFT code, HSE06 single point with band energies (7 atoms, 100 k-points, bands at 2 k-points): 6.7 min on 16 vCPUs (AMD EPYC).", "Our DFT code, r²SCAN single point with band energies (7 atoms, 128 k-points, bands at 4 k-points): 10 s on 4 vCPUs (Intel Xeon).", "Our DFT code, r²SCAN DFPT Γ-point phonons, permittivity and Born charges with their ground state (7 atoms, 98 k-points, further k-points of its own for the field's response): 14 s on 16 vCPUs (AMD EPYC).", "pydefect, finite-size charge corrections, 14 runs: 2 to 3 s each on 4 vCPUs (AMD EPYC), summing to 33 s.", "Its runs, timed or not, include those on the perfect crystal, and the semilocal search for the defect's structures."]}}